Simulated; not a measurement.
{"series": "A molecule breaks one of a surface atom's bonds (the etchant: F₂; the proton's relay: none; the surface: Si₀.₅Ge₀.₅(100)-(2×1), with one F on each dimer atom; the site: 1; the atom's end groups at first: F; the kind of bond: one to the solid; the earlier steps' gas: F₂)", "what_changes": "the number of earlier steps on that atom, and where an atom has unlike bonds the one that breaks", "about": "These values are gathered from the members' own records, and the series may have further members that aren't given here. A pair of members is compared in the methods that have both. The methods disagree on it if two put it in opposite orders, each by more than any stated margin, and it's otherwise too close to tell if one is within that margin. Signs are counted likewise. A percentage is null where the mean size is within the margin. Agreement between methods doesn't show that they're right.", "quantities": [{"quantity": "the adsorption energy, in eV", "methods_and_checks": ["Plane-wave PAW DFT on slabs in the DFT code, with no zero-point terms. A learned potential proposed the structures, r²SCAN+rVV10 converged them, and any other method is a single point on those. Where 17 saddles from the same search were set against experiments, mostly for small molecules on silicon and metals, r²SCAN+rVV10's energy from the gas was off by 0.38 eV on average (70% of their mean size), and too low in 16. Against seven measured activation energies of eliminations from silanes, halodisilanes and germanes in the gas, r²SCAN+rVV10 with zero-point terms was off by 0.18 eV on average (8%), and missed our mark on the changes between like reactions (0.28 eV off, or about 100% of their mean size). On those molecules ωB97M-V (7%) and CCSD(T) (5%) met our marks. The highest step of one atom's removal didn't predict the measured activation energies of eight whole etches of Si and SiO₂, and missed our mark. Three of those, all by halogens or their atoms, had a stage for which no path to a stable product was found, and the other five were off by 0.8 eV on average (about 80%). RPBE has no dispersion term, so can put a state that dispersion binds, as it does a large adsorbed molecule, far too high. The methods' agreement is therefore also counted without it."], "members": [{"member": "0, (*Ge)₂(*SiF)GeF, bond to *Ge (a back bond)", "note": "Its own record lists a doubt. A search for the etchant's first reaction there has a record of its own.", "r²SCAN+rVV10": -0.28, "HSE06-D3(BJ)": -0.04, "rev-vdW-DF2": -0.19, "RPBE": 0.18}, {"member": "0, (*Ge)₂(*SiF)GeF, bond to *SiF (a dimer bond)", "note": "Its own record lists a doubt. A search for the etchant's first reaction there has a record of its own.", "r²SCAN+rVV10": -0.29, "HSE06-D3(BJ)": -0.06, "rev-vdW-DF2": -0.2, "RPBE": 0.15}, {"member": "1, (*Ge)₂GeF₂, bond to *Ge (a back bond)", "note": "Its own record lists a doubt. A search for the etchant's first reaction there has a record of its own.", "r²SCAN+rVV10": -0.2, "HSE06-D3(BJ)": 0.01, "rev-vdW-DF2": -0.09, "RPBE": 0.24, "ωB97M-V": -0.09}], "agreement": {"margin": 0.03, "all methods but RPBE": {"on_each_member's_sign": {"agree": 2, "disagree": 0, "too_close_to_tell": 1}, "on_each_pair's_order": {"agree": 2, "disagree": 0, "too_close_to_tell": 1}}, "all methods": {"on_each_member's_sign": {"agree": 0, "disagree": 3}, "on_each_pair's_order": {"agree": 2, "disagree": 0, "too_close_to_tell": 1}}, "HSE06-D3(BJ) against r²SCAN+rVV10": {"on_each_member's_sign": {"agree": 2, "disagree": 0, "too_close_to_tell": 1}, "on_each_pair's_order": {"agree": 2, "disagree": 0, "too_close_to_tell": 1}, "mean_difference": 0.227, "mean_absolute_difference_as_percent_of_the_mean_size": 88.3, "mean_absolute_difference_in_changes_between_members_as_percent_of_their_mean_size": 33.3}, "rev-vdW-DF2 against r²SCAN+rVV10": {"on_each_member's_sign": {"agree": 3, "disagree": 0}, "on_each_pair's_order": {"agree": 2, "disagree": 0, "too_close_to_tell": 1}, "mean_difference": 0.0967, "mean_absolute_difference_as_percent_of_the_mean_size": 37.7, "mean_absolute_difference_in_changes_between_members_as_percent_of_their_mean_size": 22.2}, "RPBE against r²SCAN+rVV10": {"on_each_member's_sign": {"agree": 0, "disagree": 3}, "on_each_pair's_order": {"agree": 2, "disagree": 0, "too_close_to_tell": 1}, "mean_difference": 0.447, "mean_absolute_difference_as_percent_of_the_mean_size": 174.0, "mean_absolute_difference_in_changes_between_members_as_percent_of_their_mean_size": 22.2}}}, {"quantity": "the reaction energy, in eV", "methods_and_checks": ["Plane-wave PAW DFT on slabs in the DFT code, with no zero-point terms. A learned potential proposed the structures, r²SCAN+rVV10 converged them, and any other method is a single point on those. Where 17 saddles from the same search were set against experiments, mostly for small molecules on silicon and metals, r²SCAN+rVV10's energy from the gas was off by 0.38 eV on average (70% of their mean size), and too low in 16. Against seven measured activation energies of eliminations from silanes, halodisilanes and germanes in the gas, r²SCAN+rVV10 with zero-point terms was off by 0.18 eV on average (8%), and missed our mark on the changes between like reactions (0.28 eV off, or about 100% of their mean size). On those molecules ωB97M-V (7%) and CCSD(T) (5%) met our marks. The highest step of one atom's removal didn't predict the measured activation energies of eight whole etches of Si and SiO₂, and missed our mark. Three of those, all by halogens or their atoms, had a stage for which no path to a stable product was found, and the other five were off by 0.8 eV on average (about 80%). RPBE has no dispersion term, so can put a state that dispersion binds, as it does a large adsorbed molecule, far too high. The methods' agreement is therefore also counted without it."], "members": [{"member": "0, (*Ge)₂(*SiF)GeF, bond to *Ge (a back bond)", "note": "Its own record lists a doubt. A search for the etchant's first reaction there has a record of its own.", "r²SCAN+rVV10": -5.85, "HSE06-D3(BJ)": -5.51, "rev-vdW-DF2": -5.52, "RPBE": -4.94, "ωB97M-V": -5.83}, {"member": "0, (*Ge)₂(*SiF)GeF, bond to *SiF (a dimer bond)", "note": "Its own record lists a doubt. A search for the etchant's first reaction there has a record of its own.", "r²SCAN+rVV10": -7.78, "HSE06-D3(BJ)": -7.49, "rev-vdW-DF2": -7.28, "RPBE": -6.59, "ωB97M-V": -7.87}, {"member": "1, (*Ge)₂GeF₂, bond to *Ge (a back bond)", "note": "Its own record lists a doubt. A search for the etchant's first reaction there has a record of its own. It's to the lowest product found. The first search's product gives -6.10 eV in r²SCAN+rVV10. In the lowest product one of the etchant's atoms bridges two others.", "r²SCAN+rVV10": -6.23, "HSE06-D3(BJ)": -5.89, "rev-vdW-DF2": -5.81, "RPBE": -5.2, "ωB97M-V": -6.24}, {"member": "2, (*Ge)GeF₃, bond to *Ge (a back bond)", "note": "Its own record lists a doubt. A search for the etchant's first reaction there has a record of its own. Earlier steps left its group in a pit, and the value includes the relief of any strain there.", "r²SCAN+rVV10": -5.24, "HSE06-D3(BJ)": -5.16, "rev-vdW-DF2": -5.06, "RPBE": -5.65, "ωB97M-V": -5.21}], "agreement": {"margin": 0.03, "all methods but RPBE": {"on_each_member's_sign": {"agree": 4, "disagree": 0}, "on_each_pair's_order": {"agree": 6, "disagree": 0}}, "all methods": {"on_each_member's_sign": {"agree": 4, "disagree": 0}, "on_each_pair's_order": {"agree": 4, "disagree": 2}}, "HSE06-D3(BJ) against r²SCAN+rVV10": {"on_each_member's_sign": {"agree": 4, "disagree": 0}, "on_each_pair's_order": {"agree": 6, "disagree": 0}, "mean_difference": 0.263, "mean_absolute_difference_as_percent_of_the_mean_size": 4.2, "mean_absolute_difference_in_changes_between_members_as_percent_of_their_mean_size": 10.4}, "rev-vdW-DF2 against r²SCAN+rVV10": {"on_each_member's_sign": {"agree": 4, "disagree": 0}, "on_each_pair's_order": {"agree": 6, "disagree": 0}, "mean_difference": 0.358, "mean_absolute_difference_as_percent_of_the_mean_size": 5.7, "mean_absolute_difference_in_changes_between_members_as_percent_of_their_mean_size": 13.1}, "ωB97M-V against r²SCAN+rVV10": {"on_each_member's_sign": {"agree": 4, "disagree": 0}, "on_each_pair's_order": {"agree": 6, "disagree": 0}, "mean_difference": -0.0125, "mean_absolute_difference_as_percent_of_the_mean_size": 0.6, "mean_absolute_difference_in_changes_between_members_as_percent_of_their_mean_size": 4.9}, "RPBE against r²SCAN+rVV10": {"on_each_member's_sign": {"agree": 4, "disagree": 0}, "on_each_pair's_order": {"agree": 4, "disagree": 2}, "mean_difference": 0.68, "mean_absolute_difference_as_percent_of_the_mean_size": 14.1, "mean_absolute_difference_in_changes_between_members_as_percent_of_their_mean_size": 61.5}}}]}